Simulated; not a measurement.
{"formula": "Sr2Pt2Zn3", "space_group": "C2/m", "property": "plasma frequency and Fermi velocity", "method": {"name": "r²SCAN", "program": "The DFT code and BoltzTraP2 26.3.1", "known_error": "In our tests on 28 metals, its plasma frequencies missed the measured ones by 13% in the median and were mostly too high, most of all in the magnets Fe and FeSn, at 1.7 and 2.6 times the measured."}, "notes": ["BoltzTraP2 interpolated the bands from 2732 irreducible k-points. The sums over the Fermi surface are at 300 K, without spin–orbit coupling. The plasma frequency is Drude's, unscreened. All electrons are taken to have one mean free path λ, which isn't calculated. Correlations that make electrons heavier are left out."], "values": {"plasma_frequency_eV": 4.16, "rms_fermi_velocity_1e5_m_per_s": 6.02, "resistivity_times_mean_free_path_1e-16_ohm_m2": 18.1, "lowest_plasma_frequency_eV": 3.21, "highest_plasma_frequency_eV": 4.69, "resistivity_times_mean_free_path_along_best_axis_1e-16_ohm_m2": 15.5, "resistivity_times_mean_free_path_along_worst_axis_1e-16_ohm_m2": 26.4}, "structure": {"cell": {"a": 11.006, "b": 4.135, "c": 7.491, "beta": 117.19}, "sites": [["Sr", "4i", 0.3624, 0, 0.2336], ["Pt", "4i", 0.3685, 0, 0.7966], ["Zn", "2a", 0, 0, 0], ["Zn", "4i", 0.1607, 0, 0.434]], "relaxed_in": "r²SCAN", "starting_structure": "a calculated one from the Alexandria database"}, "ground_state": {"method": "r²SCAN", "program": "dft", "energy_above_hull_meV_per_atom": 17, "magnetic_order": "none"}, "notes_on_the_results": {"notes": ["The plasma frequency is 4.69 eV along b, 4.42 at 22° from the normal to the ab plane and 3.21 at 3° from [10−1], with a root mean square of 4.16. On their own k-mesh, these sums have 0.40 states per eV and atom at the Fermi level.", "The resistivity times λ is 15.5 × 10⁻¹⁶ Ω m² at 24° from the normal to the ab plane, 15.7 along b and 26.4 along [10−1], with a harmonic mean of 18.1."]}, "run_times": {"this_property": ["r²SCAN single point with band energies, 8 runs (7 atoms, 288 k-points): from 8 s (bands at 352 k-points) to 26 s (bands at 1,366 k-points) on 16 vCPUs (AMD EPYC), summing to 2.2 min.", "BoltzTraP2, band interpolation and Boltzmann transport, 4 runs (7 atoms, 4 bands): from 5 s (144 irreducible k-points) to 36 s (2,732 irreducible k-points) on 4 vCPUs (AMD EPYC), summing to 54 s.", "Together these used 40 vCPU-minutes."]}}